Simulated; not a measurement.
{"formula": "BaGdZn3GaO7", "space_group": "P6_3mc", "property": "Bader charges", "method": {"name": "r²SCAN, with Bader's analysis of the density", "program": "our DFT code", "known_error": "In our tests on over 100 crystals, our DFT code's and VASP's mean charges of an element differed by 0.01 e in the median, and by about 0.3 e at most, in perchlorates, where our DFT code's match a calculation with all the electrons."}, "notes": ["Sites are numbered by element in the order of the structure's list, and are given only where an element's atoms differ by 0.05 e or more.", "A Bader charge is not an oxidation state: in a salt it's usually smaller, and in an alloy it also counts how the atoms share the space.", "Our own script averages the atoms' charges, and gives any maximum of the density on a bond between two like atoms of a non-metal or metalloid to those atoms.", "The remaining notes are on the crystal's structure and ground state.", "The gap in r²SCAN is typically 20 to 30% too narrow, by our tests.", "r²SCAN can choose the wrong magnetic order, or give one to a crystal that really has none."], "caution": "The crystal's structure or ground state is in some doubt; see the notes after the results.", "structure": {"cell": {"a": 6.368, "c": 10.38}, "sites": [["Ba", "2b", "1/3", "2/3", 0], ["Gd", "2b", "1/3", "2/3", 0.3469], ["Zn", "6c", 0.1701, 0.8299, 0.6614], ["Ga", "2a", 0, 0, 0.4113], ["O", "2a", 0, 0, 0.2311], ["O", "6c", 0.1573, 0.8427, 0.4704], ["O", "6c", 0.4935, 0.5065, 0.2088]], "relaxed_in": "r²SCAN", "starting_structure": "a calculated one from the Open Quantum Materials Database"}, "values": {"mean_charges_e": {"Ba": 1.61, "Gd": 2.18, "Zn": 1.26, "Ga": 1.89, "O": -1.35}, "charges_of_unlike_sites_e": {"O1": -1.31, "O2": -1.37, "O3": -1.34}, "mean_basin_volumes_Å3": {"Ba": 25.6, "Gd": 14.5, "Zn": 10.7, "Ga": 8.7, "O": 14.5}}, "ground_state": {"method": "r²SCAN", "program": "our DFT code", "energy_above_hull_meV_per_atom": 0, "magnetic_order": "ferromagnetic", "kind_of_order_is_decided_in_this_method": false}, "notes_on_the_results": {"notes": ["The remaining notes are on the crystal's structure and ground state.", "The magnetic order is undecided, since the lowest states are too close to rank with confidence.", "The gap depends on the order: in r²SCAN and on the same k-points, another state, with opposed spins and no net moment, has a gap that is 0.06 eV wider."]}, "run_times": {"this_property": ["Our DFT code, r²SCAN single point with Bader charges (26 atoms, 144 k-points, spin-polarised): 1.8 min on 16 vCPUs (AMD EPYC)."]}}